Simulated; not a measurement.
{"formula": "CuMgF6", "space_group": "R-3", "property": "band gap and magnetic moments under pressure", "method": {"name": "r²SCAN, from cells of slightly less and more volume with the shape and atoms relaxed, at 0 K", "program": "dft", "known_error": "In our tests of r²SCAN on nine mostly stiff crystals without moments, the gap's dE/d ln V was on average 1.0 eV from the measured one and its dE/dP 7 meV per GPa, though a soft crystal's error per GPa can be many times that, and those tests say nothing of a magnet's slopes."}, "notes": ["The remaining notes are on the crystal's structure and ground state.", "r²SCAN can choose the wrong magnetic order, or give one to a crystal that really has none."], "caution": "Some of these results are doubtful; see the notes after them.", "structure": {"cell": {"a": 4.874, "c": 13.169}, "sites": [["Cu", "3a", 0, 0, 0], ["Mg", "3b", 0, 0, 0.5], ["F", "18f", 0.0201, 0.3714, 0.7469]], "relaxed_in": "r²SCAN", "starting_structure": "a calculated one from the Alexandria database"}, "values": {"gap_slope_with_pressure_meV_per_GPa": 3.6, "gap_slope_with_log_volume_eV": -0.13, "least_direct_gap_slope_with_log_volume_eV": -0.08, "log_moment_slope_with_log_volume": 0.22, "hydrostatic_bulk_modulus_GPa": 37.8}, "ground_state": {"method": "r²SCAN", "program": "dft", "energy_above_hull_meV_per_atom": 86, "band_gap_eV": 0.47, "magnetic_order": "antiferromagnetic"}, "notes_on_the_results": {"notes": ["With 2% less and more volume (steps of 0.02 in ln V), and the shape and atoms relaxed, in the same magnetic order, the pressure changes by +0.80 and −0.72 GPa, which is a bulk modulus of 37.8 GPa. Each 1% of volume changes a by 0.50% and c by 0.00%.", "The r²SCAN gap changes by +2 meV when squeezed and by −4 meV when stretched, so dE/d ln V is −0.13 eV and dE/dP is 3.6 meV per GPa.", "The least direct gap changes by +1 meV when squeezed and by −2 meV when stretched, so its dE/d ln V is −0.08 eV and its dE/dP is 2.2 meV per GPa.", "The integral of the spin density's size, which is 0.15 μB per atom, changes by −0.43% when squeezed and by +0.46% when stretched, so d ln m/d ln V is 0.22.", "A slope of under 1 eV in the volume is within the method's error, so even its sign is unsure.", "The remaining notes are on the crystal's structure and ground state.", "A distortion to a lower symmetry strains the crystal by up to 3.0% and shifts atoms by up to 0.04 Å, which is averaged out in the structure that is given.", "Without a U, the gap in r²SCAN of a compound with moments on an open d shell can be several times too narrow."]}, "run_times": {"this_property": ["r²SCAN relaxation in a fixed cell, 9 runs (16 atoms, 224 k-points, spin-polarised): from 23 s (2 steps) to 47 s (6 steps) on 16 vCPUs (AMD EPYC), summing to 5.4 min.", "r²SCAN single point with band energies, 3 runs (16 atoms, 224 k-points, spin-polarised): from 18 s (bands at 75 k-points) to 24 s (bands at 91 k-points) on 16 vCPUs (AMD EPYC), summing to 61 s.", "Together these used 1.7 vCPU-hours."]}}